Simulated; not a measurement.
{"formula": "LaCe2Y3S6", "space_group": "C2/m", "property": "relaxed structure and formation energy", "method": {"name": "r²SCAN", "program": "dft", "known_error": "On compounds other than oxides and halides in our tests, it missed measured formation enthalpies by 0.06 eV per atom and volumes by 1.6% on average. Its competing phases and elements may have used any of our builds. Put on one zero, their energies agreed within 0.13 meV per atom in nine of ten, but about one magnetic run in fifty ended in another state."}, "notes": ["A learned potential took the relaxation's first steps, and DFT finished it. No distortion of lower symmetry was looked for, except any that an order of spins or orbitals brings, so the crystal may be unstable against one.", "The hull is built from a list of measured and predicted phases of these elements, in the same method. Most of those were relaxed by a learned potential and then loosely by DFT, which in a few left the potential's cell as it was.", "In our tests the cohesive energies of 22 transition metals missed by 0.4 eV per atom on average, and a compound carries its elements' errors in proportion.", "The states at the Fermi level are averaged over about 0.1 eV.", "A label such as Y1 counts that element's sites, in the structure's order.", "Our list of phases has no other structure of this formula, so none was compared.", "r²SCAN leaves the 4f electron of trivalent Ce at the Fermi level, which can make an insulator a metal. A partly filled 4f shell has several states in r²SCAN, and a calculation can end in one that is up to 0.1 eV per atom above the lowest.", "r²SCAN can give a metal moments that are too large, or that the real one lacks, and can choose the wrong order.", "The moment on Ce is the spin alone, without the orbital moment, which opposes the spin and is usually larger."], "values": {"formation_energy_eV_per_atom": -2.328, "energy_above_hull_meV_per_atom": 1, "cohesive_energy_eV_per_atom": 5.83, "band_gap_eV": 0.0, "states_at_fermi_level_per_eV_per_atom": 0.6, "unenhanced_sommerfeld_coefficient_mJ_per_K2_per_mol_of_atoms": 1.42, "density_g_per_cm3": 5.31, "volume_Å3_per_atom": 22.87, "magnetic_order": "antiferromagnetic", "kind_of_order_is_decided_in_this_method": true, "net_moment_μB_per_formula_unit": 0.0, "dimensions_of_bonding": 3, "is_polar": false, "nearest_neighbours_Å": {"Y–S": 2.76, "Ce–S": 2.9, "La–S": 2.92}, "neighbours": {"La": "6 S (2 at 2.92 and 4 at 2.93 Å) and 6 Ce (4 at 3.98 and 2 at 4.00 Å) [LaS₆ octahedron, angles 86 to 94°]", "Ce": "6 S (2 at 2.90 and 4 at 2.91 Å), 3 La (2 at 3.98 and 1 at 4.00 Å) and 3 Ce (2 at 3.98 and 1 at 3.99 Å) [CeS₆ octahedron, angles 86 to 94°]", "Y1": "6 S (2 at 2.76 and 4 at 2.78 Å) [YS₆ octahedron]", "Y2": "6 S (2 at 2.76, 2 at 2.77 and 2 at 2.78 Å) [YS₆ octahedron]", "S1": "3 Y (1 at 2.76 and 2 at 2.77 Å), 2 Ce at 2.90 Å and 1 La at 2.92 Å", "S2": "3 Y (1 at 2.76 and 2 at 2.78 Å), 2 Ce at 2.91 Å and 1 La at 2.93 Å"}, "shortest_distances_of_other_pairs_Å": {"Y–Y": 3.97}, "lowest_mixture_of_other_formulas": [{"formula": "CeYS2", "space_group": "R-3m", "share_of_atoms": 0.667, "formation_energy_eV_per_atom": -2.317, "structure_is_by_analogy": true}, {"formula": "LaYS2", "space_group": "R-3m", "share_of_atoms": 0.333, "formation_energy_eV_per_atom": -2.354, "structure_is_by_analogy": true}], "energy_above_that_mixture_meV_per_atom": 1}, "structure": {"cell": {"a": 6.877, "b": 11.988, "c": 7.051, "beta": 109.22}, "sites": [["La", "2a", 0, 0, 0], ["Ce", "4g", 0, 0.3334, 0], ["Y", "2d", 0, 0.5, 0.5], ["Y", "4h", 0, 0.1655, 0.5], ["S", "4i", 0.2464, 0, 0.7323], ["S", "8j", 0.2425, 0.3322, 0.7316]], "relaxed_in": "r²SCAN", "before_relaxation": {"source": "a calculated one from the Alexandria database", "space_group": "C2/m", "cell": {"a": 6.879, "b": 11.925, "c": 6.981, "beta": 109.26}, "sites": [["La", "2a", 0, 0, 0], ["Ce", "4g", 0, 0.3333, 0], ["Y", "2d", 0, 0.5, 0.5], ["Y", "4h", 0, 0.164, 0.5], ["S", "4i", 0.2508, 0, 0.7381], ["S", "8j", 0.2428, 0.331, 0.7355]]}}, "notes_on_the_results": {"notes": ["Through its 6 S, La shares edges with 6 Ce and 6 Y, and corners with 6 Y. Through its 6 S, Ce shares edges with 3 La, 3 Ce and 6 Y, and corners with 6 Y. Through its 6 S, each Y shares edges with 2 La, 4 Ce and 6 Y, and corners with 2 La and 4 Ce.", "The formation energy is relative to double hcp La, fcc Ce, hcp Y (ferromagnetic in r²SCAN, unlike the real metal; the moments lower that metal by about 40 meV per Y atom) and orthorhombic S₈."]}, "run_times": {"relaxation_and_ground_state": ["The learned potential PET-MAD, first guess at the structure, which DFT may not use (12 atoms): 12 s on 4 vCPUs (AMD EPYC).", "r²SCAN single point (12 atoms, 32 k-points, spin-polarised): 3.4 min on 4 vCPUs (Intel Xeon).", "r²SCAN single point, 15 runs (spin-polarised): from 39 s (12 atoms, 180 k-points, light settings) to 16 min (24 atoms, 180 k-points) on 16 vCPUs, summing to 48 min.", "r²SCAN single point (24 atoms, 168 k-points, spin-polarised): 45 min on 32 vCPUs (Intel Xeon).", "r²SCAN relaxation (12 atoms, 160 k-points, spin-polarised, 6 steps): 4.9 min on 16 vCPUs (Intel Xeon).", "r²SCAN relaxation, 3 runs (24 atoms, spin-polarised, 4 steps): from 12 min (75 k-points) to 39 min (168 k-points) on 32 vCPUs (Intel Xeon), summing to 71 min.", "r²SCAN single point (12 atoms, 5×5×5 k-mesh, light settings): 31 s on 4 vCPUs (Intel Xeon).", "r²SCAN single point, 5 runs (24 atoms, spin-polarised): from 36 s (72 k-points, light settings) to 94 s (90 k-points, light settings) on 16 vCPUs, summing to 5.4 min.", "r²SCAN relaxation, stopped by an error (24 atoms, 75 k-points, spin-polarised): 4.0 min on 16 vCPUs (Intel Xeon).", "r²SCAN relaxation (24 atoms, 180 k-points, spin-polarised, 4 steps): 4.3 min on 16 vCPUs (Intel Xeon).", "r²SCAN relaxation, with its SCF unconverged (24 atoms, 180 k-points, spin-polarised): 5.9 min on 16 vCPUs (Intel Xeon).", "r²SCAN single point with band energies (24 atoms, 180 k-points, bands at 132 k-points, spin-polarised): 20 min on 16 vCPUs (Intel Xeon).", "Together these used 87 vCPU-hours."]}}